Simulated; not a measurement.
{"formula": "LaMg2NbN4", "space_group": "Pmn2_1", "property": "infrared spectrum", "method": {"name": "r²SCAN, from the harmonic vibrations at Γ and the Born charges", "program": "dft", "known_error": "In our tests of r²SCAN on 200 measured infrared and Raman lines of 41 crystals, half of the frequencies were within 1.6% and nine in ten within 7%, soft ones worst, but no intensity was compared with a measurement."}, "notes": ["By symmetry, the optical modes are 10A2, seen in Raman spectra alone; and 13A1 + 9B1 + 13B2, seen in both Raman and infrared spectra.", "Only a few kinds of bond are examined in naming a mode's motion, so it may also stretch others.", "The lines are at their harmonic, transverse frequencies. Stability away from Γ wasn't calculated. Intensities are areas, averaged over directions and for a mole of the formula as it's written. A relative one has the largest as 100, and is null where symmetry forbids the line. Brackets give the direction of the field that is absorbed. Only the main shares of the kinetic energy are given.", "The remaining notes are on the crystal's structure and ground state.", "The gap in r²SCAN is typically 20 to 30% too narrow, by our tests."], "values": {"infrared_active_lines": 35, "strongest_line_cm-1": 639, "its_intensity_km_per_mol": 2598, "total_intensity_km_per_mol": 10048, "highest_polar_longitudinal_frequency_cm-1": 823, "lines": [{"frequency_cm-1": 87, "symmetry": "A2", "relative_intensity": null, "raman_active": true, "kinetic_energy": "La 74%"}, {"frequency_cm-1": 100, "symmetry": "A1 (∥ c)", "relative_intensity": 0, "raman_active": true, "kinetic_energy": "La 91%"}, {"frequency_cm-1": 106, "symmetry": "B2 (∥ b)", "relative_intensity": 0, "raman_active": true, "kinetic_energy": "La 93%"}, {"frequency_cm-1": 153, "symmetry": "A1 (∥ c)", "relative_intensity": 8, "raman_active": true, "kinetic_energy": "La 49%, Nb 29%"}, {"frequency_cm-1": 160, "symmetry": "B2 (∥ b)", "relative_intensity": 3, "raman_active": true, "kinetic_energy": "Nb 42%, La 40%"}, {"frequency_cm-1": 173, "symmetry": "B1 (∥ a)", "relative_intensity": 3, "raman_active": true, "kinetic_energy": "La 46%, Nb 19%, Mg 18%"}, {"frequency_cm-1": 177, "symmetry": "A1 (∥ c)", "relative_intensity": 2, "raman_active": true, "kinetic_energy": "Nb 64%, N 18%"}, {"frequency_cm-1": 187, "symmetry": "B2 (∥ b)", "relative_intensity": 2, "raman_active": true, "kinetic_energy": "Nb 58%, La 19%, N 18%"}, {"frequency_cm-1": 190, "symmetry": "A2", "relative_intensity": null, "raman_active": true, "kinetic_energy": "Mg 65%, N 34%"}, {"frequency_cm-1": 218, "symmetry": "A2", "relative_intensity": null, "raman_active": true, "kinetic_energy": "Nb 66%, N 18%, La 15%"}, {"frequency_cm-1": 251, "symmetry": "B1 (∥ a)", "relative_intensity": 0, "raman_active": true, "kinetic_energy": "Mg 77%"}, {"frequency_cm-1": 252, "symmetry": "A2", "relative_intensity": null, "raman_active": true, "kinetic_energy": "Mg 78%, N 20%"}, {"frequency_cm-1": 270, "symmetry": "B2 (∥ b)", "relative_intensity": 2, "raman_active": true, "kinetic_energy": "N 54%, Mg 41%"}, {"frequency_cm-1": 284, "symmetry": "A1 (∥ c)", "relative_intensity": 0, "raman_active": true, "kinetic_energy": "Mg 65%, N 18%"}, {"frequency_cm-1": 292, "symmetry": "B1 (∥ a)", "relative_intensity": 11, "raman_active": true, "kinetic_energy": "Mg 54%, Nb 29%"}, {"frequency_cm-1": 308, "symmetry": "A2", "relative_intensity": null, "raman_active": true, "kinetic_energy": "Mg 90%"}, {"frequency_cm-1": 308, "symmetry": "B2 (∥ b)", "relative_intensity": 0, "raman_active": true, "kinetic_energy": "Mg 70%, N 25%"}, {"frequency_cm-1": 311, "symmetry": "A1 (∥ c)", "relative_intensity": 1, "raman_active": true, "kinetic_energy": "Mg 47%, N 34%"}, {"frequency_cm-1": 315, "symmetry": "A1 (∥ c)", "relative_intensity": 2, "raman_active": true, "kinetic_energy": "Mg 82%"}, {"frequency_cm-1": 327, "symmetry": "B1 (∥ a)", "relative_intensity": 8, "raman_active": true, "kinetic_energy": "Mg 80%, N 17%"}, {"frequency_cm-1": 340, "symmetry": "B2 (∥ b)", "relative_intensity": 2, "raman_active": true, "kinetic_energy": "Mg 72%, Nb 17%"}, {"frequency_cm-1": 345, "symmetry": "A1 (∥ c)", "relative_intensity": 22, "raman_active": true, "kinetic_energy": "N 71%, Mg 24%"}, {"frequency_cm-1": 373, "symmetry": "A2", "relative_intensity": null, "raman_active": true, "kinetic_energy": "N 83%"}, {"frequency_cm-1": 374, "symmetry": "B2 (∥ b)", "relative_intensity": 3, "raman_active": true, "kinetic_energy": "Mg 58%, N 36%"}, {"frequency_cm-1": 384, "symmetry": "B1 (∥ a)", "relative_intensity": 0, "raman_active": true, "kinetic_energy": "N 82%, Mg 17%"}, {"frequency_cm-1": 390, "symmetry": "A2", "relative_intensity": null, "raman_active": true, "kinetic_energy": "N 69%, Mg 28%"}, {"frequency_cm-1": 407, "symmetry": "A1 (∥ c)", "relative_intensity": 1, "raman_active": true, "kinetic_energy": "N 74%, Mg 24%"}, {"frequency_cm-1": 410, "symmetry": "B2 (∥ b)", "relative_intensity": 9, "raman_active": true, "kinetic_energy": "N 81%"}, {"frequency_cm-1": 413, "symmetry": "B1 (∥ a)", "relative_intensity": 16, "raman_active": true, "kinetic_energy": "N 84%"}, {"frequency_cm-1": 472, "symmetry": "B1 (∥ a)", "relative_intensity": 11, "raman_active": true, "kinetic_energy": "N 86%"}, {"frequency_cm-1": 473, "symmetry": "A1 (∥ c)", "relative_intensity": 25, "raman_active": true, "kinetic_energy": "N 77%, Mg 19%"}, {"frequency_cm-1": 481, "symmetry": "A2", "relative_intensity": null, "raman_active": true, "kinetic_energy": "N 89%"}, {"frequency_cm-1": 498, "symmetry": "B2 (∥ b)", "relative_intensity": 41, "raman_active": true, "kinetic_energy": "N 79%, Mg 15%"}, {"frequency_cm-1": 499, "symmetry": "B1 (∥ a)", "relative_intensity": 7, "raman_active": true, "kinetic_energy": "N 85%"}, {"frequency_cm-1": 500, "symmetry": "A2", "relative_intensity": null, "raman_active": true, "kinetic_energy": "N 81%, Mg 18%"}, {"frequency_cm-1": 512, "symmetry": "B2 (∥ b)", "relative_intensity": 9, "raman_active": true, "kinetic_energy": "N 91%"}, {"frequency_cm-1": 514, "symmetry": "A1 (∥ c)", "relative_intensity": 1, "raman_active": true, "kinetic_energy": "N 95%"}, {"frequency_cm-1": 606, "symmetry": "A1 (∥ c)", "relative_intensity": 0, "raman_active": true, "kinetic_energy": "N 84%, Nb 16%", "motion": "stretches Nb–N"}, {"frequency_cm-1": 626, "symmetry": "A1 (∥ c)", "relative_intensity": 63, "raman_active": true, "kinetic_energy": "N 87%", "motion": "stretches Nb–N"}, {"frequency_cm-1": 639, "symmetry": "B1 (∥ a)", "relative_intensity": 100, "raman_active": true, "kinetic_energy": "N 85%, Nb 15%", "motion": "stretches Nb–N"}, {"frequency_cm-1": 642, "symmetry": "B2 (∥ b)", "relative_intensity": 20, "raman_active": true, "kinetic_energy": "N 88%", "motion": "stretches Nb–N"}, {"frequency_cm-1": 681, "symmetry": "B2 (∥ b)", "relative_intensity": 12, "raman_active": true, "kinetic_energy": "N 90%", "motion": "stretches Nb–N"}, {"frequency_cm-1": 686, "symmetry": "A2", "relative_intensity": null, "raman_active": true, "kinetic_energy": "N 84%, Nb 15%", "motion": "stretches Nb–N"}, {"frequency_cm-1": 797, "symmetry": "A1 (∥ c)", "relative_intensity": 0, "raman_active": true, "kinetic_energy": "N 100%", "motion": "stretches Nb–N"}, {"frequency_cm-1": 816, "symmetry": "B2 (∥ b)", "relative_intensity": 2, "raman_active": true, "kinetic_energy": "N 97%", "motion": "stretches Nb–N"}]}, "structure": {"cell": {"a": 7.4, "b": 5.938, "c": 5.465}, "sites": [["La", "2a", 0, 0.1776, 0], ["Mg", "4b", 0.2493, 0.3316, 0.4846], ["Nb", "2a", 0, 0.8056, 0.4797], ["N", "2a", 0, 0.1352, 0.5322], ["N", "2a", 0, 0.786, 0.1245], ["N", "4b", 0.2162, 0.6608, 0.6055]], "relaxed_in": "r²SCAN", "starting_structure": "a calculated one from the Alexandria database"}, "ground_state": {"method": "r²SCAN", "program": "dft", "energy_above_hull_meV_per_atom": 10, "magnetic_order": "none"}, "notes_on_the_results": {"notes": ["The Born charges, as means over directions and each element's atoms, are 4.07 for La, 2.06 for Mg, 3.49 for Nb and −2.92 for N. A line's dipole needn't follow from the mean Born charges, since their principal values run from 3.25 to 4.89 for La, from 2.78 to 3.98 for Nb and from −4.89 to −1.67 for N."]}, "run_times": {"this_property": ["r²SCAN DFPT Γ-point phonons, permittivity and Born charges with their ground state (16 atoms, 36 k-points, further k-points of its own for the field's response): 41 s on 16 vCPUs (Intel Xeon)."]}}